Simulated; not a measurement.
{"formula": "Cu3SeS", "space_group": "Ama2", "property": "Bader charges", "method": {"name": "r²SCAN, with Bader's analysis of the density", "program": "our DFT code", "known_error": "In our tests on over 100 crystals, our DFT code's and VASP's mean charges of an element differed by 0.01 e in the median, and by about 0.3 e at most, in perchlorates, where our DFT code's match a calculation with all the electrons."}, "notes": ["A Bader charge is not an oxidation state: in a salt it's usually smaller, and in an alloy it also counts how the atoms share the space.", "Our own script averages the atoms' charges, and gives any maximum of the density on a bond between two like atoms of a non-metal or metalloid to those atoms.", "Electrons between the atoms, as in an electride, count as an atom's unless the density has a maximum there."], "structure": {"cell": {"a": 3.93, "b": 18.682, "c": 5.589}, "sites": [["Cu", "4b", 0.25, 0.0373, 0], ["Cu", "4b", 0.25, 0.3073, 0.2655], ["Cu", "4b", 0.25, 0.3501, 0.8391], ["Se", "4b", 0.25, 0.2017, 0.5063], ["S", "4b", 0.25, 0.4089, 0.4998]], "relaxed_in": "r²SCAN", "starting_structure": "a calculated one from the Alexandria database"}, "values": {"mean_charges_e": {"Cu": 0.48, "Se": -0.64, "S": -0.81}, "mean_basin_volumes_Å3": {"Cu": 15.8, "Se": 26.3, "S": 24.0}}, "ground_state": {"method": "r²SCAN", "program": "our DFT code", "energy_above_hull_meV_per_atom": 86, "magnetic_order": "none"}, "notes_on_the_results": {"notes": ["The basins leave out 5% of the cell, where the density is under 0.001 electrons per bohr³."]}, "run_times": {"this_property": ["Our DFT code, r²SCAN single point with Bader charges (10 atoms, 432 k-points): 2.1 min on 4 vCPUs (Intel Xeon)."]}}